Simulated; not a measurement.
{"material": "amorphous As₃₈Ge₂₇Se₃₅", "family": "infrared chalcogenide glasses", "design": {"base": "Se", "second": "Ge", "second_percent": 27, "third": "As", "third_percent": 38, "fourth": null, "fourth_percent": 0}, "nominal_atomic_percent": {"As": 38.0, "Ge": 27.0, "Se": 35.0}, "method": "One cell of this glass, which learned potentials quenched from the melt and DFT then relaxed. One cell's values scatter about the glass's. The melts were cooled under a load, which was chosen to bring six trial glasses near their measured densities. So fast a quench leaves more disorder than a real glass has, and the composition may really crystallise or unmix. VASP then calculated the cells in r²SCAN+rVV10 at one k-point, without spin. A cell counts as relaxed if no force is over 0.15 eV/Å. A learned potential proposes how the ions follow a strain or a field, and directions in which it slides are pinned. That can leave one cell's modulus a fifth too high. The moduli are Voigt's averages, an upper bound. Neighbours are counted within 0.4 Å of the sum of their covalent radii but not across four-membered rings, and their means are over the atoms. The mean bond length averages each kind of bond's median. The formation energy is from the elements' crystals and molecules, whose runs had their own cutoff and k-meshes, with no correction. The electrons' responses are plain r²SCAN's. The spectrum is of independent electrons on a finer mesh, with the empty bands raised by HSE06's shift. Tauc's line is fitted where α is 100,000 to 400,000 per cm. The index is at 1550 nm, from that spectrum alone. The index leaves out the defects' absorption, below the Tauc gap or under 0.25 eV in r²SCAN. A nearly gapless cell's index can be a fifth from the others'.", "check_against_measurements": {"summary": "Against measurements on chalcogenide films and glasses, this method's mean error, and its root-mean-square error in a change, were: density 3% low and 4% (32 cases, and 1 with no value); Young's modulus 14% low and 20% (32 cases); index 7% high and 11% (18 cases); dielectric constant κ 4% high and 24% (8 cases, and 2 with no value); Tauc gap 22% low and 29% (27 cases). Over amorphous materials of all sorts, they were 1% high and 2% for 50 bond lengths, and 1% high and 13% for 53 coordination numbers. Between like materials the Tauc gap did no better than predicting no change. There were too few cases to judge dielectric constant κ. No formation energy or thermal conductivity was compared.", "properties": {"density": {"bar": "met", "least_change_taken_as_resolved": "10%"}, "Young's modulus": {"bar": "missed, with an error in a change of 20%, against a bar of 13% and 44% for predicting no change", "least_change_taken_as_resolved": "22%"}, "refractive index": {"bar": "missed, with an error in a change of 11%, against a bar of 3.5% and 22% for predicting no change", "least_change_taken_as_resolved": "13%"}, "mean bond length": {"bar": "missed, with an error in a change of 2.7% among films, against a bar of 2% and 22% for predicting no change", "least_change_taken_as_resolved": "4%"}, "mean coordination number": {"bar": "missed, with an error in a change of 13% (15% among films), against a bar of 10% and 69% for predicting no change", "least_change_taken_as_resolved": "17%"}}, "failed": {"Tauc gap, between like materials": "an error in a change of 29%, against a bar of 9% and 24% for predicting no change"}}, "atoms_in_the_cell": {"As": 38, "Ge": 27, "Se": 35}, "density_g_per_cm3": 4.725, "youngs_modulus_gpa": 25.658, "mean_coordination": 2.9, "mean_bond_length_angstrom": 2.449, "formation_energy_ev_per_atom": -0.048, "static_dielectric_constant": 13.778, "refractive_index": 3.34, "tauc_gap_ev": 1.085, "bulk_modulus_gpa": 19.781, "shear_modulus_gpa": 9.993, "electronic_dielectric_constant": 9.907, "hse06_gap_between_levels_at_gamma_ev": 1.049, "failures": [], "structure_from_the_learned_potential": {"cubic_cell_side_angstrom": 13.849, "positions_angstrom": {"As": [[6.775, 4.565, 11.628], [9.14, 6.968, 0.776], [10.315, 11.827, 0.856], [7.271, 0.207, 5.286], [0.24, 13.834, 1.67], [6.581, 7.309, 8.877], [3.531, 5.847, 10.601], [4.434, 8.475, 3.295], [13.402, 11.781, 12.188], [6.905, 4.839, 9.194], [6.586, 8.839, 2.066], [3.149, 10.84, 10.772], [3.3, 8.588, 1.117], [2.73, 7.157, 6.783], [10.135, 4.018, 3.381], [6.022, 4.697, 2.189], [6.569, 11.308, 2.526], [11.571, 7.188, 1.351], [4.802, 3.557, 12.731], [4.648, 2.111, 3.947], [4.771, 0.042, 5.361], [11.312, 6.14, 3.576], [7.091, 2.372, 4.06], [5.351, 9.431, 13.811], [9.42, 13.372, 2.649], [11.299, 1.087, 3.253], [4.799, 5.713, 0.194], [4.752, 1.423, 7.425], [6.529, 6.832, 12.571], [4.612, 10.845, 4.044], [12.382, 5.775, 13.229], [4.51, 4.576, 8.684], [7.203, 3.609, 6.193], [5.064, 6.391, 7.106], [7.236, 1.461, 7.467], [12.934, 13.109, 3.76], [5.067, 7.728, 10.765], [2.319, 12.606, 9.253]], "Ge": [[2.091, 10.665, 1.221], [13.431, 3.887, 1.485], [12.811, 11.947, 0.723], [9.609, 3.696, 5.825], [10.002, 7.926, 4.953], [1.635, 0.448, 10.942], [9.584, 10.925, 7.337], [10.992, 4.369, 9.676], [9.752, 11.413, 4.215], [12.204, 7.899, 11.795], [1.417, 9.202, 10.116], [0.847, 3.538, 8.828], [2.583, 4.583, 2.327], [1.988, 6.994, 9.119], [12.731, 1.977, 6.314], [9.999, 5.457, 12.874], [4.629, 13.348, 8.942], [11.583, 9.446, 9.849], [6.157, 2.719, 0.762], [1.955, 11.699, 12.785], [10.096, 10.789, 11.425], [0.123, 3.903, 5.326], [8.307, 5.525, 2.591], [13.545, 6.218, 4.571], [0.45, 9.979, 6.116], [7.223, 11.921, 9.838], [8.839, 3.367, 12.311]], "Se": [[2.807, 12.04, 3.064], [0.288, 0.163, 5.643], [5.624, 11.794, 0.386], [10.779, 9.284, 13.174], [12.291, 1.458, 0.947], [9.276, 12.697, 8.891], [10.054, 12.932, 12.537], [13.716, 10.039, 1.812], [13.549, 10.415, 8.787], [2.017, 3.696, 6.748], [2.81, 9.532, 6.782], [10.022, 8.764, 8.214], [7.797, 10.103, 11.208], [0.644, 8.624, 12.294], [10.411, 1.4, 6.157], [10.262, 9.496, 2.963], [12.894, 2.026, 8.673], [2.817, 0.064, 12.948], [10.733, 5.168, 7.246], [7.785, 6.873, 4.466], [1.611, 3.823, 0.193], [1.101, 6.68, 2.765], [9.501, 2.388, 10.311], [9.581, 6.34, 10.71], [5.685, 11.331, 8.139], [13.847, 5.673, 9.463], [13.223, 7.734, 6.336], [13.183, 0.224, 11.51], [0.991, 2.841, 3.396], [2.297, 2.692, 10.493], [7.928, 10.698, 5.645], [8.238, 1.747, 0.093], [11.347, 11.719, 5.996], [6.023, 13.676, 10.88], [4.921, 0.963, 1.845]]}}, "structure_relaxed_by_dft": {"cubic_cell_side_angstrom": 13.858, "positions_angstrom": {"As": [[6.81, 4.518, 11.623], [9.144, 7.009, 0.75], [10.288, 11.841, 0.845], [7.274, 0.217, 5.292], [0.196, 0.001, 1.633], [6.643, 7.144, 8.795], [3.562, 5.915, 10.645], [4.459, 8.503, 3.345], [13.401, 11.771, 12.166], [6.854, 4.683, 9.167], [6.646, 8.921, 2.101], [3.18, 10.873, 10.779], [3.381, 8.555, 1.132], [2.681, 7.131, 6.79], [10.129, 4.025, 3.277], [5.971, 4.721, 2.124], [6.544, 11.414, 2.568], [11.595, 7.206, 1.359], [4.827, 3.499, 12.659], [4.594, 2.133, 3.969], [4.759, 0.067, 5.4], [11.292, 6.158, 3.56], [7.042, 2.389, 4.059], [5.398, 9.434, 13.8], [9.453, 13.409, 2.652], [11.348, 1.102, 3.265], [4.757, 5.676, 0.08], [4.785, 1.502, 7.446], [6.602, 6.8, 12.54], [4.598, 10.884, 4.083], [12.398, 5.766, 13.249], [4.412, 4.527, 8.75], [7.243, 3.623, 6.194], [5.005, 6.26, 7.094], [7.279, 1.488, 7.483], [12.967, 13.115, 3.761], [5.186, 7.727, 10.706], [2.339, 12.651, 9.275]], "Ge": [[2.095, 10.612, 1.233], [13.423, 3.854, 1.408], [12.789, 11.936, 0.696], [9.643, 3.674, 5.74], [9.943, 7.932, 4.928], [1.599, 0.454, 10.973], [9.65, 10.904, 7.37], [11.024, 4.368, 9.666], [9.768, 11.425, 4.221], [12.244, 7.931, 11.847], [1.439, 9.237, 10.105], [0.777, 3.553, 8.871], [2.541, 4.649, 2.386], [1.968, 7.003, 9.142], [12.76, 1.905, 6.326], [10.005, 5.442, 12.908], [4.633, 13.456, 8.985], [11.606, 9.449, 9.882], [6.135, 2.707, 0.749], [1.959, 11.692, 12.807], [10.097, 10.823, 11.437], [0.027, 3.911, 5.367], [8.271, 5.532, 2.532], [13.532, 6.254, 4.604], [0.487, 9.993, 6.109], [7.253, 11.982, 9.852], [8.896, 3.332, 12.345]], "Se": [[2.754, 11.993, 3.093], [0.362, 0.144, 5.645], [5.588, 11.8, 0.403], [10.779, 9.314, 13.194], [12.281, 1.509, 0.893], [9.364, 12.698, 8.93], [10.054, 12.98, 12.533], [13.707, 10.01, 1.784], [13.568, 10.413, 8.781], [1.95, 3.72, 6.798], [2.852, 9.511, 6.784], [10.03, 8.736, 8.265], [7.793, 10.121, 11.194], [0.661, 8.673, 12.296], [10.437, 1.333, 6.034], [10.15, 9.521, 2.92], [12.873, 1.984, 8.694], [2.798, 0.074, 12.976], [10.798, 5.107, 7.185], [7.756, 6.828, 4.461], [1.665, 3.846, 0.214], [1.124, 6.808, 2.868], [9.683, 2.332, 10.385], [9.547, 6.289, 10.706], [5.707, 11.462, 8.145], [13.799, 5.697, 9.544], [13.244, 7.748, 6.394], [13.173, 0.237, 11.54], [0.947, 2.902, 3.387], [2.244, 2.705, 10.535], [7.965, 10.714, 5.701], [8.261, 1.77, 0.161], [11.409, 11.671, 5.988], [6.073, 13.761, 10.904], [4.905, 0.954, 1.863]]}}, "run_times": ["melt and quench on a learned NEP in LAMMPS, and an anneal on PET-MAD-S 1.6, 6 runs (100 atoms): 946 to 1,422 s each on 4 vCPUs (AMD EPYC).", "r²SCAN+rVV10 relaxation in VASP, 6 runs (100 atoms): 298 to 842 s each on 16 vCPUs (AMD EPYC, Intel Xeon).", "r²SCAN response to a field in VASP, 4 runs (100 atoms): 1,530 to 2,352 s each on 16 vCPUs (AMD EPYC).", "r²SCAN+rVV10 force constants in VASP, 4 runs (100 atoms): 448 to 685 s each on 16 vCPUs (AMD EPYC, Intel Xeon).", "r²SCAN+rVV10 elastic constants in VASP, 6 runs (100 atoms): 498 to 1,169 s each on 16 vCPUs (AMD EPYC).", "HSE06 levels in VASP, 4 runs (100 atoms): 92 to 198 s each on 16 vCPUs (AMD EPYC, Intel Xeon).", "r²SCAN optical spectrum in VASP, 4 runs (100 atoms): 435 to 594 s each on 16 vCPUs (AMD EPYC, Intel Xeon)."]}